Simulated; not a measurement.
{"formula": "Ba2CuMgMn2F14", "space_group": "P-1", "property": "refractive index and optical absorption", "method": {"name": "r²SCAN+U by independent particles, moved to HSE06's gap, without excitons, local fields, phonons or spin–orbit coupling", "program": "dft", "known_error": "We have no test on magnets, and in our tests on 54 other crystals with direct gaps over 1.2 eV, it missed the refractive index measured below the gap by 3% on average."}, "notes": ["The onsets share the error of HSE06's gap. In our tests on 44 magnetic insulators of 3d metals, HSE06 missed the measured gap, mostly an edge of absorption, by 0.7 eV on average, and was usually too wide.", "Coordinates of k are in the reciprocal axes of the conventional cell.", "The remaining notes are on the crystal's structure and ground state.", "r²SCAN+U can choose the wrong magnetic order, or give one to a crystal that really has none."], "caution": "Some of these results are doubtful; see the notes after them.", "structure": {"cell": {"a": 5.259, "b": 7.296, "c": 14.598, "alpha": 86.81, "beta": 89.84, "gamma": 70.61}, "sites": [["Ba", "2i", 0.2419, 0.3715, 0.3734], ["Ba", "2i", 0.3777, 0.3629, 0.8773], ["Cu", "1a", 0, 0, 0], ["Cu", "1b", 0, 0, 0.5], ["Mg", "2i", 0.0328, 0.0304, 0.7503], ["Mn", "2i", 0.3689, 0.2403, 0.1278], ["Mn", "2i", 0.3936, 0.2321, 0.6244], ["F", "2i", 0.025, 0.0813, 0.374], ["F", "2i", 0.0924, 0.2729, 0.5443], ["F", "2i", 0.0966, 0.205, 0.2089], ["F", "2i", 0.0992, 0.3007, 0.729], ["F", "2i", 0.1131, 0.8875, 0.122], ["F", "2i", 0.1497, 0.4839, 0.0908], ["F", "2i", 0.2352, 0.1438, 0.012], ["F", "2i", 0.3423, 0.7784, 0.2865], ["F", "2i", 0.3428, 0.4909, 0.5986], ["F", "2i", 0.3666, 0.7134, 0.9529], ["F", "2i", 0.3708, 0.8367, 0.4909], ["F", "2i", 0.384, 0.995, 0.8341], ["F", "2i", 0.4065, 0.9844, 0.6586], ["F", "2i", 0.4785, 0.6377, 0.7725]], "relaxed_in": "r²SCAN+U (U = 1.7 eV on Mn)", "starting_structure": "a calculated one from the Materials Project"}, "values": {"refractive_index_at_long_wavelengths": 1.55, "electronic_permittivity": 2.41, "refractive_index_at_589_nm": 1.57, "refractive_index_at_589_nm_by_polarisation": {"at 27° from c": 1.55, "at 8° from a": 1.57, "at 37° from b": 1.59}, "birefringence_at_long_wavelengths": 0.041, "birefringence_at_589_nm": 0.041, "abbe_number": 45, "onset_of_direct_absorption_at_1_per_μm_eV": 3.71, "onset_above_band_gap_eV": 0.02, "onset_of_direct_absorption_at_10_per_μm_eV": 6.67, "direct_absorption_at_589_nm_per_μm": 0, "efficiency_of_an_ideal_solar_cell_0.5_μm_thick_by_direct_absorption_percent": 0.5}, "ground_state": {"method": "r²SCAN+U", "program": "dft", "energy_above_hull_meV_per_atom": 26, "magnetic_order": "ferrimagnetic", "kind_of_order_is_decided_in_this_method": false}, "notes_on_the_results": {"notes": ["Every transition is moved up by 2.14 eV, which makes the least direct gap 3.69 eV, as in HSE06. That is also its band gap.", "The transition across r²SCAN+U's least direct gap, at the zone-boundary point k = (0, 0.5, 0), is forbidden or nearly so: its Kane energy 2|p|²/m is under 0.01 eV. No transition at that point up to 3.0 eV higher has a mean Kane energy of 1 eV.", "Some polarisation reaches 1 per μm at 3.69 eV, and at 4.24 eV all of them do, a spread of 0.55 eV. The first polarisation lies at 35° from a and the last at 49° from c, 70° apart.", "Up to 11 eV, the mean ε₂, smoothed by 0.1 eV, has peaks of 0.45 at 4.4 eV, 0.97 at 7.4 eV, 1.5 at 8.8 eV and 1.2 at 9.7 eV.", "The shift exceeds the gap that it corrects, so the strength of the absorption near the edge is uncertain. Where that absorption is strong, the index is uncertain too, even at long wavelengths. In a magnet one shift for all transitions is crude, and those within an ion's own shell, which colour many such crystals, are missing.", "The remaining notes are on the crystal's structure and ground state.", "The crystal's relaxation began in space group P1 with 40 atoms in the primitive cell, and ended within 0.03 Å of the higher symmetry of space group P-1.", "The magnetic order is undecided, since the lowest states are too close to rank with confidence.", "The crystal has moments on Cu, which has no U, and in our tests on such compounds the gap in r²SCAN+U was typically a third of HSE06's."]}, "run_times": {"this_property": ["HSE06 single point with band energies (40 atoms, 16 k-points, bands at 4 k-points, spin-polarised): 1.9 min on 32 vCPUs (AMD EPYC).", "r²SCAN+U single point with independent-particle optics (40 atoms, 112 k-points, 339 bands, k·p interpolation between the k-points, spin-polarised): 12 min on 16 vCPUs (AMD EPYC).", "r²SCAN+U single point with independent-particle optics (40 atoms, 112 k-points, 1 k-point for the optics, 96 empty bands, spin-polarised): 6.5 min on 16 vCPUs (AMD EPYC).", "Together these used 6.0 vCPU-hours."]}}